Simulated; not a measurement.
{"formula": "Ba5Nb4O15", "space_group": "P-3m1", "property": "an insulator's band gap by Slater's half-occupation idea, a semilocal stand-in for GW", "method": {"name": "the DFT-1/2 method, starting from the crystal as relaxed in r²SCAN", "program": "VASP 6.6.1; Quantum ESPRESSO 7.5 for the free atoms' tabulated potentials", "run_in": "PBEsol-1/2", "in_general": "Ferreira, Marques and Teles's method (2008) adds to PBEsol the change in an atom's potential on losing half an electron, cut off to give the widest gap. It is self-consistent, without spin–orbit coupling. Against Tran and Blaha's measured gaps (2017), ours average 0.3 eV too wide for 32 semiconductors (at worst 1.0), and too narrow for five wide-gap oxides (0.5), seven wide-gap halides (1.0), and copper(I) oxide and halides (0.9). Quantum ESPRESSO's atomic code gives that change in the potential, and VASP the levels. Our own scripts trim the change, add it to the PAW data, choose the shells and radii, and find the band edges.", "caveats": ["Its base functional and its rule for d shells were kept here partly because the alternatives overshot measured gaps further, and this crystal may have been among those compared."]}, "structure": {"cell": {"a": 5.811, "c": 11.821}, "sites": [["Ba", "1a", 0, 0, 0], ["Ba", "2d", "1/3", "2/3", 0.2083], ["Ba", "2d", "1/3", "2/3", 0.5708], ["Nb", "2c", 0, 0, 0.317], ["Nb", "2d", "1/3", "2/3", 0.8948], ["O", "3e", 0.5, 0, 0], ["O", "6i", 0.1634, 0.8366, 0.3871], ["O", "6i", 0.1696, 0.8304, 0.8082]], "relaxed_in": "r²SCAN", "starting_structure": "a measured one from the Crystallography Open Database"}, "values": {"band_gap_in_PBEsol-1/2_in_eV": 4.18, "excess_of_the_least_direct_gap_over_the_band_gap_in_PBEsol-1/2_in_eV": 0}, "notes_on_the_results": {"notes": ["Band gap in PBEsol-1/2, by VASP, on the structure that r²SCAN gave: 4.18 eV, direct, at A.", "In plain PBEsol, the valence top's projection on the atoms' orbitals is 100% O p. Half an electron was taken from O 2p.", "The radius was scanned on a coarser k-mesh, where plain PBEsol gives a gap of 2.77 eV. With O 2p's potential cut off at 1.24, 1.45 and 1.70 Å, the gap is 4.02, 4.19 and 3.95 eV, so 1.43 Å was taken, at the peak of a curve through those.", "With the correction, the projection is 98% O p at the valence top, and 81% Nb d and 15% O p at the conduction bottom.", "Band gap in r²SCAN itself, by our DFT code in the ground state: 3.21 eV, indirect, from A to Γ."]}, "run_times": {"this_calculation": ["VASP, PBEsol-1/2 ground state and band-edge search, with the coarser runs that choose the correction (24 atoms, 36 k-points): 8.9 min on 16 vCPUs (AMD EPYC)."]}}